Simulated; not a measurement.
{"material": "amorphous SiO₂/largely crystalline HfO₂ with an oxide layer of 75% Sm and 25% Ta", "family": "dipole layers between amorphous silica and largely crystalline hafnia", "design": {"dopant": "Sm", "codopant": "Ta", "share": 25}, "added_cations_1e14_per_cm2": {"Sm": 5.44, "Ta": 1.81}, "method": "Learned potentials made this structure. NEP89 quenched the two films, and PET-MAD relaxed them, and then, with every mass set to 25 u, melted the middle of the stack at 5000 K, held it at 3200 K for 4.5 ps, cooled it to 1400 K in 9 ps and then to 100 K, and relaxed it. r²SCAN in our DFT code at 500 eV (PAW, Γ point, dipole correction) then relaxed it for up to 12 steps, towards 0.12 eV/Å. Atoms tagged 0 stayed where the potentials put them, and those tagged 2 moved as one body. The undoped stacks' and crystalline oxides' values were calculated beforehand in our DFT code, with the same PAW files. A threshold shift is the vacuum step of a blank, which is the same stack with a layer of HfO₂, less this stack's. The learned potential is poor for open 4f shells, so it melted Y in place of Sm, and only the DFT relaxation tells the two apart. There Sm is trivalent, with its 4f electrons held in the core, so their levels are left out of the gap.", "check_against_measurements": "This method missed its check: for six elements, differences between mean shifts were 0.32 V off, where 0.25 was allowed and predicting no change gives 0.44. That supports a large change's direction, and not its size. The other quantities are unchecked. No measured shift was compared for Sm.", "limits": "There is no silicon channel, gate metal or fixed charge, and the layer was put at the interface by hand. The potentials have no explicit long-range electrostatics. PET-MAD's energies favour large dipoles more than r²SCAN's do, so it probably exaggerates differences between layers. The slab's free faces can set its gap. The melt's height is fixed by an assumed volume for each oxide, which the added thickness mostly repeats.", "note": "This is one small glass. Its step scatters from glass to glass by 0.6 to 1.2 V, depending on the layer, so only the mean of many is a prediction. A state's shares are as our DFT code divides it among the atoms, and another division would give other shares.", "caution": "Some of these results are doubtful; see the notes after them.", "zero_of_the_shifts": "The blank only adds HfO₂ to HfO₂, which should shift nothing, yet its vacuum step lies 0.26 ± 0.05 V from that of the stack with no layer, for an unknown cause. So the zero of these shifts is unsure by about that much, and those from the blank were mostly more negative than the measured ones.", "threshold_shift_of_all_cells_V": {"mean": -0.351, "standard_error": 0.07, "cells": 128, "mean_from_the_stack_with_no_layer": -0.087}, "r2SCAN": {"vacuum_step_hafnia_less_silica_eV": -1.061, "slab_gap_eV": 4.267, "highest_filled_state_shares": {"O": 0.95, "Si": 0.0, "Hf": 0.04, "Sm": 0.02, "Ta": 0.0}, "lowest_empty_state_shares": {"O": 0.4, "Si": 0.0, "Hf": 0.55, "Sm": 0.01, "Ta": 0.04}, "threshold_shift_V": -0.938, "largest_force_left_eV_per_angstrom": 0.228, "dopants": {"Sm": {"effective_coordination_number": 5.08, "oxygen_bond_angstrom": 2.312, "share_of_its_oxygens_on_Si": 0.29, "share_of_its_oxygens_on_Hf": 0.62}, "Ta": {"effective_coordination_number": 4.5, "oxygen_bond_angstrom": 1.9, "share_of_its_oxygens_on_Si": 0.2, "share_of_its_oxygens_on_Hf": 0.5}}, "Si_O_Si_bridges": 44, "oxygens_on_one_Si": 8, "O_O_bonds": 0}, "HSE06_on_that_structure": {"vacuum_step_hafnia_less_silica_eV": -1.152, "slab_gap_eV": 5.284}, "structure_from_the_learned_potentials": {"cell_angstrom": [10.5, 10.5, 29.0], "elements": "O O O O Si O O Si O O O Si O O Si O O Si O O O O O O O O O O Si O Si O Si O O Si O Si O O O O Si O Si O O Si O O Si Si Si O O Si O O O O O Si Si O Si Si O Si Si Si O O O O O O O O O O O Hf Hf O Hf Hf O O O O O O O O O O O O O Hf O Hf O Hf O O O Hf O O O O Hf O O O O O Hf O Hf O Hf Hf Hf Hf Hf Hf Hf Hf O O O Hf Hf O O Hf O O O Hf O Hf Sm O O O Sm O Sm Ta O O Ta O Sm O O O O O O Sm Sm O", "tags": "1011110101001111001100110100100110001000100101010101011100000001010010011121111122212121112221212222221212111222111122121121111121221222222211121111111111111111111111", "positions_angstrom": [[0.899, 1.955, 9.569], [8.316, 8.392, 5.224], [7.249, 6.683, 14.03], [3.117, 2.177, 13.272], [1.267, 2.158, 11.135], [8.123, 4.46, 12.184], [6.318, 6.711, 5.046], [3.987, 3.486, 10.211], [1.421, 1.264, 5.3], [6.399, 0.623, 10.245], [6.534, 1.057, 5.725], [5.37, 5.598, 5.737], [4.264, 9.772, 10.035], [4.114, 4.78, 9.223], [9.188, 7.761, 10.567], [0.084, 2.973, 11.91], [9.181, 1.003, 5.366], [1.27, 0.757, 8.597], [7.51, 10.299, 12.577], [8.299, 1.956, 11.346], [0.269, 9.429, 5.5], [5.67, 9.144, 5.532], [8.318, 7.459, 11.926], [3.495, 7.393, 9.061], [2.613, 5.385, 7.341], [8.797, 8.979, 14.285], [7.86, 4.992, 7.902], [8.038, 2.604, 7.082], [7.891, 10.358, 14.159], [3.978, 0.631, 5.5], [2.709, 4.539, 5.956], [9.336, 6.373, 9.725], [3.897, 8.226, 10.45], [3.137, 3.019, 6.254], [5.168, 0.045, 7.798], [8.206, 8.943, 8.125], [1.332, 9.844, 9.346], [0.126, 0.5, 5.883], [1.202, 4.577, 5.364], [2.591, 0.856, 7.67], [2.554, 3.164, 10.935], [9.595, 8.329, 7.546], [6.825, 8.054, 5.807], [6.584, 10.259, 15.13], [2.78, 1.459, 6.169], [4.416, 2.046, 9.515], [8.992, 4.563, 5.562], [8.585, 7.512, 13.546], [10.44, 6.802, 5.572], [6.012, 1.811, 12.714], [10.389, 5.257, 6.045], [1.301, 9.532, 10.934], [3.793, 6.082, 8.181], [10.466, 8.6, 11.144], [9.28, 3.784, 9.824], [7.032, 1.052, 11.665], [3.939, 5.173, 5.069], [8.042, 10.459, 7.559], [7.034, 8.044, 7.436], [0.086, 0.824, 7.496], [4.993, 6.322, 7.138], [9.786, 8.22, 5.931], [7.77, 4.099, 6.552], [8.26, 8.801, 9.715], [9.235, 4.966, 8.771], [5.033, 0.519, 9.36], [6.305, 4.276, 5.894], [5.329, 0.082, 6.175], [9.042, 3.392, 11.404], [7.97, 1.132, 6.447], [10.423, 5.112, 7.679], [2.526, 8.542, 11.318], [4.943, 4.862, 13.948], [10.022, 4.182, 15.65], [5.76, 6.976, 23.9], [9.924, 3.31, 20.352], [8.531, 5.189, 19.08], [5.486, 5.133, 18.303], [4.769, 10.374, 20.249], [4.446, 8.534, 18.363], [8.522, 1.724, 22.138], [1.802, 8.721, 23.526], [4.388, 10.472, 22.427], [3.299, 1.721, 18.951], [9.636, 3.474, 22.427], [8.457, 7.267, 18.616], [5.8, 5.219, 21.944], [1.938, 3.98, 19.816], [8.49, 6.763, 16.693], [6.935, 4.197, 15.921], [8.201, 6.97, 23.952], [2.95, 10.472, 23.951], [3.273, 5.222, 22.139], [9.748, 6.62, 14.162], [0.509, 6.974, 23.898], [4.607, 3.732, 20.291], [5.76, 3.472, 23.902], [0.552, 8.72, 21.941], [2.95, 3.472, 23.954], [1.801, 5.222, 23.526], [8.201, 10.471, 23.951], [7.054, 8.721, 23.528], [9.466, 0.128, 20.291], [1.802, 1.72, 23.527], [9.962, 8.544, 18.174], [0.55, 5.222, 21.94], [1.852, 10.334, 19.961], [0.862, 8.53, 19.654], [7.076, 6.93, 20.146], [3.273, 1.723, 22.138], [8.524, 8.721, 22.137], [8.521, 5.223, 22.136], [8.477, 5.414, 15.336], [0.322, 1.833, 18.422], [8.459, 1.731, 17.469], [4.483, 6.808, 20.334], [8.201, 3.473, 23.954], [5.8, 1.714, 21.944], [6.664, 4.912, 19.898], [0.55, 1.713, 21.942], [3.424, 5.317, 19.306], [7.032, 8.706, 18.31], [7.053, 1.72, 23.528], [5.72, 8.413, 19.854], [3.318, 10.159, 18.387], [0.158, 5.184, 19.803], [1.522, 1.922, 19.935], [5.058, 5.029, 16.17], [4.387, 3.473, 22.431], [5.276, 1.823, 19.696], [2.95, 6.972, 23.952], [5.801, 8.72, 21.944], [1.88, 8.846, 17.882], [9.638, 10.473, 22.425], [7.053, 5.222, 23.529], [3.273, 8.722, 22.137], [0.51, 3.474, 23.896], [4.388, 6.974, 22.428], [5.76, 10.473, 23.9], [0.509, 10.472, 23.898], [1.517, 6.527, 15.57], [8.903, 1.785, 19.386], [4.783, 2.618, 15.27], [9.638, 6.973, 22.425], [2.805, 1.247, 15.244], [1.754, 2.985, 15.934], [5.197, 6.869, 15.934], [5.772, 1.104, 17.98], [6.727, 1.826, 16.174], [9.858, 7.069, 20.284], [5.631, 8.837, 16.524], [4.712, 3.028, 13.354], [0.913, 0.097, 15.628], [3.16, 4.967, 17.244], [1.32, 4.879, 16.331], [1.37, 0.544, 11.656], [6.202, 5.841, 12.227], [1.833, 6.655, 19.69], [8.584, 1.209, 14.719], [0.429, 5.348, 17.853], [4.943, 3.915, 11.493], [3.842, 10.299, 16.449], [4.983, 7.369, 11.262], [10.216, 1.878, 16.161], [0.513, 8.49, 16.203], [7.118, 2.853, 19.801]]}, "structure_after_r2SCAN": {"cell_angstrom": [10.5, 10.5, 29.0], "elements": "O O O O Si O O Si O O O Si O O Si O O Si O O O O O O O O O O Si O Si O Si O O Si O Si O O O O Si O Si O O Si O O Si Si Si O O Si O O O O O Si Si O Si Si O Si Si Si O O O O O O O O O O O Hf Hf O Hf Hf O O O O O O O O O O O O O Hf O Hf O Hf O O O Hf O O O O Hf O O O O O Hf O Hf O Hf Hf Hf Hf Hf Hf Hf Hf O O O Hf Hf O O Hf O O O Hf O Hf Sm O O O Sm O Sm Ta O O Ta O Sm O O O O O O Sm Sm O", "tags": "1011110101001111001100110100100110001000100101010101011100000001010010011121111122212121112221212222221212111222111122121121111121221222222211121111111111111111111111", "positions_angstrom": [[0.991, 1.972, 9.572], [8.316, 8.392, 5.224], [7.359, 6.343, 13.95], [3.531, 1.541, 12.767], [1.406, 2.116, 11.133], [8.369, 4.092, 12.509], [6.318, 6.711, 5.046], [4.072, 3.429, 10.152], [1.421, 1.264, 5.3], [6.501, 0.619, 10.077], [6.534, 1.057, 5.725], [5.37, 5.598, 5.737], [4.308, 9.765, 10.067], [4.144, 4.786, 9.234], [9.168, 7.713, 10.519], [0.258, 2.946, 11.913], [9.181, 1.003, 5.366], [1.27, 0.757, 8.597], [7.785, 9.969, 12.157], [8.61, 1.748, 11.131], [0.269, 9.429, 5.5], [5.67, 9.144, 5.532], [8.3, 7.182, 11.797], [3.493, 7.396, 9.061], [2.613, 5.385, 7.341], [8.891, 8.566, 14.069], [7.86, 4.992, 7.902], [8.038, 2.604, 7.082], [8.006, 9.923, 13.769], [3.978, 0.631, 5.5], [2.709, 4.539, 5.956], [9.38, 6.396, 9.617], [3.867, 8.234, 10.451], [3.137, 3.019, 6.254], [5.168, 0.045, 7.798], [8.206, 8.943, 8.125], [1.296, 9.835, 9.337], [0.126, 0.5, 5.883], [1.202, 4.577, 5.364], [2.591, 0.856, 7.67], [2.662, 3.163, 10.95], [9.595, 8.329, 7.546], [6.825, 8.054, 5.807], [6.62, 9.8, 14.6], [2.78, 1.459, 6.169], [4.403, 1.994, 9.424], [8.992, 4.563, 5.562], [8.684, 7.095, 13.392], [10.44, 6.802, 5.572], [6.458, 1.585, 12.597], [10.389, 5.257, 6.045], [1.244, 9.502, 10.918], [3.793, 6.082, 8.181], [10.427, 8.556, 11.133], [9.26, 3.859, 9.911], [7.331, 0.846, 11.436], [3.939, 5.173, 5.069], [8.042, 10.459, 7.559], [7.034, 8.044, 7.436], [0.086, 0.824, 7.496], [4.993, 6.322, 7.138], [9.786, 8.22, 5.931], [7.77, 4.099, 6.552], [8.24, 8.778, 9.708], [9.235, 4.966, 8.771], [5.063, 0.498, 9.34], [6.305, 4.276, 5.894], [5.329, 0.082, 6.175], [9.211, 3.226, 11.426], [7.97, 1.132, 6.447], [10.423, 5.112, 7.679], [2.496, 8.549, 11.315], [4.907, 4.4, 13.764], [10.301, 3.351, 15.116], [6.063, 5.856, 23.517], [10.201, 2.194, 19.976], [8.816, 4.064, 18.677], [5.784, 4.043, 17.932], [5.074, 9.28, 19.906], [4.79, 7.577, 17.959], [8.825, 0.604, 21.755], [2.105, 7.601, 23.143], [4.692, 9.352, 22.044], [3.583, 0.636, 18.595], [9.939, 2.354, 22.044], [8.763, 6.163, 18.195], [6.103, 4.099, 21.561], [2.214, 2.872, 19.45], [8.918, 5.761, 16.253], [7.178, 3.56, 15.42], [8.504, 5.85, 23.57], [3.253, 9.352, 23.568], [3.576, 4.102, 21.756], [9.942, 6.222, 13.813], [0.812, 5.854, 23.515], [4.91, 2.626, 19.912], [6.063, 2.352, 23.519], [0.855, 7.6, 21.558], [3.253, 2.352, 23.571], [2.104, 4.102, 23.143], [8.504, 9.351, 23.568], [7.357, 7.601, 23.145], [9.784, -1.001, 19.923], [2.105, 0.6, 23.144], [10.234, 7.487, 17.842], [0.853, 4.102, 21.557], [2.144, 9.234, 19.594], [1.148, 7.443, 19.272], [7.348, 5.805, 19.716], [3.576, 0.603, 21.755], [8.827, 7.601, 21.754], [8.824, 4.103, 21.753], [8.788, 4.555, 14.684], [0.62, 0.727, 18.067], [8.728, 0.61, 17.131], [4.76, 5.723, 19.939], [8.504, 2.353, 23.571], [6.103, 0.594, 21.562], [6.962, 3.805, 19.532], [0.853, 0.593, 21.559], [3.679, 4.227, 18.97], [7.395, 7.668, 17.999], [7.356, 0.6, 23.146], [6.013, 7.327, 19.464], [3.563, 9.091, 17.956], [0.43, 4.067, 19.406], [1.82, 0.811, 19.582], [5.272, 4.299, 15.911], [4.69, 2.353, 22.048], [5.549, 0.7, 19.33], [3.253, 5.851, 23.569], [6.104, 7.6, 21.561], [2.153, 7.769, 17.492], [9.942, 9.353, 22.042], [7.356, 4.102, 23.146], [3.576, 7.602, 21.754], [0.813, 2.354, 23.513], [4.691, 5.854, 22.045], [6.063, 9.353, 23.517], [0.812, 9.352, 23.515], [1.792, 5.513, 15.089], [9.2, 0.653, 19.031], [4.933, 2.057, 15.001], [9.941, 5.852, 22.042], [3.102, 0.237, 14.648], [2.05, 2.042, 15.456], [5.344, 6.136, 15.734], [6.039, -0.008, 17.598], [6.955, 1.216, 15.93], [10.138, 5.95, 19.892], [6.1, 8.109, 16.143], [4.959, 2.566, 13.15], [1.178, -0.852, 15.127], [3.396, 4.048, 16.914], [1.61, 3.9, 15.907], [1.337, 0.497, 11.65], [6.042, 5.704, 12.203], [2.099, 5.542, 19.306], [8.733, 0.722, 14.365], [0.693, 4.228, 17.451], [5.186, 3.665, 11.327], [4.085, 9.368, 16.038], [4.896, 7.366, 11.316], [10.511, 0.94, 15.789], [0.69, 7.447, 15.748], [7.401, 1.731, 19.39]]}, "notes_on_the_results": {"known_limit": "Where our DFT code holds a lanthanide's 4f shell in the core, it uses pslibrary's PAW files with an added f projector. That projector was set by agreement with VASP, so a repeat in VASP isn't wholly independent. "}, "run_times": ["melt and quench of 2 cells with the learned potential PET-MAD, 64 runs (166 atoms): 3,091 to 5,809 s each on 4 vCPUs (AMD EPYC, Intel Xeon).", "r²SCAN relaxation in our DFT code, 128 runs (166 atoms): 147 to 1,119 s each on 16 vCPUs (AMD EPYC, Intel Xeon).", "HSE06 single point in our DFT code, 4 runs (166 atoms): 480 to 665 s each on 16 vCPUs (AMD EPYC)."]}